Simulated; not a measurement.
{"formula": "Er2Fe12P7", "space_group": "Pm", "property": "relaxed structure and formation energy", "method": {"name": "r²SCAN", "program": "our DFT code", "known_error": "On magnetic metals in our tests, it missed measured formation enthalpies by 0.08 eV per atom and volumes by 2% on average. Its competing phases and elements may have used any of our builds. Put on one zero, their energies agreed within 0.13 meV per atom in nine of ten, but about one magnetic run in fifty ended in another state."}, "notes": ["A learned potential took the relaxation's first steps, and DFT finished it. No distortion of lower symmetry was looked for, except any that an order of spins or orbitals brings, so the crystal may be unstable against one.", "The hull is built from a list of measured and predicted phases of these elements, in the same method. Most of those were relaxed by a learned potential and then loosely by DFT, which in a few left the potential's cell as it was.", "The states at the Fermi level are averaged over about 0.1 eV.", "A label such as Er1 counts that element's sites, in the structure's order.", "Er is calculated as trivalent, with its 4f electrons held in the core, so their moment and levels are left out. Its PAW file is pslibrary's, regenerated with an added f projector that was set by agreement with VASP.", "Holding 4f in the core leaves false steps in formation energy from one lanthanide to the next. The energy above the hull mostly cancels these steps. r²SCAN puts the magnetic metals Cr, Fe and Co too low in energy beside many of their compounds, so one that has been made can seem unstable, most of all where that element is among its competing phases. In our tests, the formation energies of CoSb, Co₂P, Zr₂Co, HfCo₂, FeGe, FeSi and Cr₃Si lay about 0.1 to 0.2 eV per atom above measured ones, but those of Pt's alloys with Cr or Fe (CrPt₃, FePt, FePt₃ and Fe₃Pt) lay about as far below. A frozen 4f shell overstates the lanthanides' contraction.", "r²SCAN can give a metal moments that are too large, or that the real one lacks, and can choose the wrong order."], "caution": "Some of these results are doubtful; see the notes after them.", "values": {"formation_energy_eV_per_atom": -0.569, "energy_above_hull_meV_per_atom": 27, "band_gap_eV": 0.0, "states_at_fermi_level_per_eV_per_atom": 0.48, "unenhanced_sommerfeld_coefficient_mJ_per_K2_per_mol_of_atoms": 1.12, "density_g_per_cm3": 7.63, "volume_Å3_per_atom": 12.66, "magnetic_order_without_4f_moments": "ferrimagnetic", "kind_of_order_is_decided_in_this_method": false, "net_moment_without_4f_moments_μB_per_formula_unit": 3.83, "dimensions_of_bonding": 3, "is_polar": true, "nearest_neighbours_Å": {"Fe–P": 2.19, "Er–P": 2.78}, "neighbours": {"Er1": "6 P (2 at 2.79 and 4 at 2.82 Å), 12 Fe at 3.01 to 3.24 Å and 2 Er at 3.57 Å [ErP₆ trigonal prism]", "Er2": "6 P (2 at 2.78, 2 at 2.82 and 2 at 2.85 Å), 11 Fe at 2.98 to 3.57 Å and 2 Er at 3.57 Å [ErP₆ trigonal prism; 1 more P at 3.78 Å]", "Fe1 and Fe4": "4 P at 2.32 to 2.40 Å, 5 Fe at 2.49 to 2.75 Å and 3 Er at 3.05 to 3.24 Å [FeP₄ tetrahedron, angles 97 to 115°]", "Fe2 and Fe7": "4 P at 2.22 to 2.31 Å, 5 Fe at 2.54 to 2.86 Å and 3 Er at 2.98 to 3.22 Å [FeP₄ tetrahedron, angles 104 to 113°]", "Fe3": "4 P (1 at 2.27, 1 at 2.32 and 2 at 2.35 Å), 7 Fe at 2.54 to 2.79 Å and 1 Er at 3.12 Å [FeP₄ tetrahedron, angles 96 to 116°]", "Fe5": "4 P (1 at 2.19, 1 at 2.25 and 2 at 2.27 Å), 7 Fe at 2.56 to 2.74 Å and 1 Er at 3.17 Å [FeP₄ tetrahedron, angles 99 to 116°]", "Fe6": "4 P (1 at 2.20, 2 at 2.30 and 1 at 2.32 Å), 7 Fe at 2.49 to 2.74 Å and 1 Er at 3.15 Å [FeP₄ tetrahedron, angles 100 to 118°]", "Fe8": "4 P (2 at 2.34, 1 at 2.38 and 1 at 2.43 Å), 5 Fe (2 at 2.57, 2 at 2.62 and 1 at 2.79 Å) and 3 Er (2 at 3.03 and 1 at 3.22 Å) [FeP₄ tetrahedron, angles 100 to 113°]", "Fe9 and Fe12": "5 P at 2.37 to 2.57 Å and 9 Fe at 2.64 to 3.13 Å", "Fe10": "5 P (1 at 2.39, 2 at 2.53 and 2 at 2.55 Å) and 8 Fe at 2.66 to 3.03 Å", "Fe11": "4 P (1 at 2.28, 2 at 2.30 and 1 at 2.31 Å), 5 Fe (2 at 2.59, 2 at 2.62 and 1 at 2.75 Å) and 3 Er (2 at 3.06 and 1 at 3.13 Å) [FeP₄ tetrahedron, angles 102 to 115°]", "P1 and P2": "7 Fe at 2.27 to 2.55 Å and 2 Er at 2.78 to 2.82 Å", "P3": "7 Fe at 2.22 to 2.56 Å and 2 Er at 2.85 Å", "P4": "9 Fe at 2.19 to 2.57 Å", "P5, P6 and P7": "7 Fe at 2.26 to 2.43 Å and 2 Er at 2.79 to 2.82 Å"}, "lowest_mixture_of_other_formulas": [{"formula": "Fe3P", "space_group": "I-4", "share_of_atoms": 0.667, "formation_energy_eV_per_atom": -0.264, "structure_is_from": "the Materials Project"}, {"formula": "ErP", "space_group": "Fm-3m", "share_of_atoms": 0.191, "formation_energy_eV_per_atom": -1.871, "structure_is_from": "the Materials Project"}, {"formula": "FeP", "space_group": "Pnma", "share_of_atoms": 0.143, "formation_energy_eV_per_atom": -0.45, "structure_is_from": "the Materials Project"}], "energy_above_that_mixture_meV_per_atom": 27}, "structure": {"cell": {"a": 9.219, "b": 3.572, "c": 9.259, "beta": 119.3}, "sites": [["Er", "1a", 0, 0, 0], ["Er", "1b", 0.3323, 0.5, 0.6714], ["Fe", "1a", 0.0896, 0, 0.3844], ["Fe", "1a", 0.2938, 0, 0.9075], ["Fe", "1a", 0.3874, 0, 0.215], ["Fe", "1a", 0.6178, 0, 0.7128], ["Fe", "1a", 0.7784, 0, 0.1751], ["Fe", "1a", 0.8217, 0, 0.6101], ["Fe", "1b", 0.0491, 0.5, 0.7663], ["Fe", "1b", 0.2304, 0.5, 0.2852], ["Fe", "1b", 0.5488, 0.5, 0.129], ["Fe", "1b", 0.5774, 0.5, 0.4697], ["Fe", "1b", 0.7075, 0.5, 0.9431], ["Fe", "1b", 0.8972, 0.5, 0.4327], ["P", "1a", 0.0849, 0, 0.6351], ["P", "1a", 0.3749, 0, 0.459], ["P", "1a", 0.5444, 0, 0.9284], ["P", "1a", 0.6687, 0, 0.3379], ["P", "1b", 0.2517, 0.5, 0.0341], ["P", "1b", 0.7955, 0.5, 0.752], ["P", "1b", 0.9414, 0.5, 0.2016]], "relaxed_in": "r²SCAN", "before_relaxation": {"source": "a calculated one from the Materials Project", "space_group": "P-6", "cell": {"a": 8.95, "c": 3.633}, "sites": [["Er", "1a", 0, 0, 0], ["Er", "1d", "1/3", "2/3", 0.5], ["Fe", "3j", 0.0942, 0.3889, 0], ["Fe", "3j", 0.391, 0.2141, 0], ["Fe", "3k", 0.0507, 0.7655, 0.5], ["Fe", "3k", 0.5463, 0.1174, 0.5], ["P", "1e", "2/3", "1/3", 0], ["P", "3j", 0.0783, 0.6295, 0], ["P", "3k", 0.2644, 0.0436, 0.5]]}}, "notes_on_the_results": {"notes": ["The crystal's relaxation began in space group P-6 with 21 atoms in the primitive cell, and didn't keep that symmetry.", "Through its 6 P, each Er shares faces with 2 Er, edges with 12 Fe, and corners with 18 Fe. Through its 4 to 5 P, each Fe shares edges with 1 to 3 Er and 5 to 11 Fe, and corners with 2 to 4 Er and 12 to 14 Fe (Fe–P–Fe 97 to 143°).", "The formation energy is relative to hcp Er (taken without spin, though weak 5d moments would lower that metal by about 20 meV per atom in r²SCAN with 4f frozen), ferromagnetic bcc Fe and black P (measured enthalpies usually start from red P or else from white P, which lies higher).", "Another structure of this formula, one from the Materials Project in space group P-6, lies 5 meV per atom above the crystal, which counts as a tie, and its volume is about 2% smaller.", "The magnetic order is undecided, since the runs disagree on how the lowest states rank.", "A non-collinear magnetic order, of which none was calculated, is likely to be lower."]}, "run_times": {"relaxation_and_ground_state": ["The learned potential PET-OMat, first guess at the structure, which DFT may not use (21 atoms): 10 s on 4 vCPUs (AMD EPYC).", "Our DFT code, r²SCAN single point (21 atoms, 63 k-points, spin-polarised): 47 s on 4 vCPUs (AMD EPYC).", "Our DFT code, r²SCAN single point, 107 runs: from 10 s (21 atoms, 275 k-points, light settings) to 6.7 min (42 atoms, 198 k-points, spin-polarised, light settings) on 16 vCPUs (AMD EPYC), summing to 2.5 h.", "Our DFT code, r²SCAN relaxation, 14 runs: from 25 s (21 atoms, 176 k-points, spin-polarised, 2 steps) to 4.9 min (21 atoms, 176 k-points, spin-polarised, 13 steps) on 16 vCPUs (AMD EPYC), summing to 31 min.", "Our DFT code, r²SCAN single point, 3 runs (21 atoms, 275 k-points, spin-polarised, light settings): 3.3 to 5.9 min each on 16 vCPUs (AMD EPYC), summing to 13 min.", "Our DFT code, r²SCAN single point, 4 runs (21 atoms, 275 k-points, spin-polarised, light settings): 4.3 to 5.8 min each on 32 vCPUs (AMD EPYC), summing to 19 min.", "Our DFT code, r²SCAN single point, with its SCF unconverged, 4 runs (21 atoms, 275 k-points, spin-polarised, light settings): 7.1 to 11 min each on 16 vCPUs (AMD EPYC), summing to 35 min.", "Our DFT code, r²SCAN single point with band energies (21 atoms, 504 k-points, bands at 251 k-points, spin-polarised): 4.4 min on 16 vCPUs (AMD EPYC).", "Together these used 73 vCPU-hours."]}}